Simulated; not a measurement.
{"formula": "Lu2SiO5", "space_group": "P2_1/c", "property": "large polarons", "method": {"name": "r²SCAN, by Fröhlich's model and Feynman's solution of it, from the band masses, the Born charges and the vibrations at Γ", "program": "dft", "known_error": "In our tests on six simple semiconductors and halides, the electrons' coupling lay within 20% of the value that follows from measurements in five (listed by Devreese, arXiv:cond-mat/0004497) and was half of it in CuCl (whose measured phonon we took from memory), and holes, edges of d or f bands and compounds of Pb, Bi or Po weren't tested."}, "notes": ["Masses are in electron masses, at the polar phonons' energy from each band edge, and α is the Fröhlich coupling. The model leaves out short-range forces, which can trap a carrier whatever its α.", "Here k is in the reciprocal vectors of the cell that is given.", "The remaining notes are on the crystal's structure and ground state.", "A real form can lie above another if it is made at high pressure or temperature. DFT can also misrank two forms, as r²SCAN puts rutile above anatase, and hcp Co above bcc.", "The gap in r²SCAN is typically 20 to 30% too narrow, by our tests."], "caution": "The crystal's structure or ground state is in some doubt; see the notes after the results.", "values": {"electron_frohlich_coupling": 2.06, "electron_polaron_binding_meV": 136, "electron_polaron_mass_m_e": 0.71, "hole_frohlich_coupling": null, "hole_polaron_binding_meV": null, "hole_polaron_mass_m_e": null, "mean_longitudinal_polar_phonon_meV": 64}, "structure": {"cell": {"a": 9.044, "b": 6.636, "c": 6.609, "beta": 101.55}, "sites": [["Lu", "4e", 0.0328, 0.1187, 0.2296], ["Lu", "4e", 0.3557, 0.141, 0.0082], ["Si", "4e", 0.2978, 0.5966, 0.0002], ["O", "4e", 0.1081, 0.1216, 0.925], ["O", "4e", 0.1152, 0.6455, 0.9769], ["O", "4e", 0.2884, 0.0599, 0.3023], ["O", "4e", 0.3565, 0.0632, 0.6842], ["O", "4e", 0.3993, 0.704, 0.5031]], "relaxed_in": "r²SCAN", "starting_structure": "a measured one from the Crystallography Open Database"}, "ground_state": {"method": "r²SCAN", "program": "dft", "energy_above_hull_meV_per_atom": 19, "magnetic_order": "none"}, "notes_on_the_results": {"notes": ["ε∞ is 3.50 and ε₀ is 11.4, and 1/ε∞ − 1/ε₀, as a mean over directions, is 0.198. The longitudinal polar modes that screen most lie between 35 and 127 meV. One mean stands for them only roughly.", "Electrons, at Γ: the conductivity mass is 0.48, and α uses ⟨√m⟩² = 0.48. Summed over the polar modes, α is 2.06, and with a mean phonon of 64 meV the length √(ħ/2mω) is 11.1 Å. The polaron is bound by 136 meV, and its mass is 0.71.", "Holes, at the zone-boundary point k = (0, 0.5, 0): their bands are flat in some direction, so they have no mass, and the model doesn't apply.", "The remaining notes are on the crystal's structure and ground state.", "The crystal lies 19 meV per atom above another structure of this formula, a measured one (COD 2300211) in space group C2/c."]}, "run_times": {"this_property": ["r²SCAN DFPT Γ-point phonons, permittivity and Born charges with their ground state (32 atoms, 24 k-points, further k-points of its own for the field's response): 2.2 min on 16 vCPUs (AMD EPYC).", "r²SCAN single point with band energies, 2 runs (32 atoms, 24 k-points, bands at 105 k-points): 23 to 32 s each on 16 vCPUs (AMD EPYC).", "Together these used 50 vCPU-minutes."]}}